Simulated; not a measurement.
{"formula": "TiPt2", "space_group": "Cmcm", "property": "optical response and colour of a metal", "method": {"name": "r²SCAN", "program": "dft", "known_error": "In our tests on 21 metals, its reflectance near 633 nm missed the measured one by 4 percentage points in the median, but by 19 to 28 in copper, TiN and AuAl₂, and in an earlier test by 38 in VN."}, "notes": ["The spectrum is that of independent particles, without local fields or spin–orbit coupling. The free electrons' damping isn't calculated, but taken as 0.1 eV. The transitions between bands are smeared by 0.1 eV, and their lifetimes, which would smooth peaks and dips, are left out.", "A reflectance is a flat surface's at normal incidence, and the colour is that of its mirror reflection in daylight. They and ε are means over polarisations. The film is free-standing and has that mean ε, and the sunlight is AM1.5G. The sphere is far smaller than the wavelength, and a value for a range is a mean over photon energy.", "The lowest plasmon is taken as the first energy at which ε₁ rises through zero with an ε₂ under 2, or under 5 if that zero is sharp. The strongest peak of energy loss can lie far higher. Over 8 eV ε₁ often grazes zero, so the plasmon can be many eV wide, and another zero could have counted. Its energy hasn't been tested against measurement."], "caution": "The crystal's structure or ground state is in some doubt; see the notes after the results.", "structure": {"cell": {"a": 8.462, "b": 4.766, "c": 4.591}, "sites": [["Ti", "4c", 0, 0.2179, 0.25], ["Pt", "8g", 0.1617, 0.6932, 0.25]], "relaxed_in": "r²SCAN", "starting_structure": "a calculated one from the Alexandria database"}, "values": {"unscreened_plasma_energy_of_free_electrons_eV": 3.95, "least_unscreened_plasma_energy_over_polarisations_eV": 2.97, "polarisation_of_plasmon_and_onset": "along b", "lowest_plasmon_eV": 11.85, "interband_onset_eV": null, "reflectance_percent": {"450 nm": 59, "550 nm": 54, "633 nm": 51, "650 nm": 52}, "permittivity_at_633_nm": {"ε1": 14, "ε2": 22}, "interband_ε2": {"0.5 eV": 53, "0.75 eV": 42, "1 eV": 23, "1.25 eV": 22, "1.5 eV": 22, "2 eV": 21, "3 eV": 33, "5 eV": 10}, "colour_CIELAB": {"L*": 78, "a*": 0, "b*": -4, "C*": 4}, "sunlight_absorbed_by_an_opaque_piece_percent": 44, "daylight_through_a_10_nm_film_percent": 16, "width_of_hyperbolic_range_eV": 0.0, "absorption_of_a_small_sphere_in_water_um2_per_um3": {"400 to 700 nm": 7.1, "700 to 1350 nm": 4.3}, "mean_interband_ε2_from_800_to_2500_nm": 31}, "ground_state": {"method": "r²SCAN", "program": "dft", "energy_above_hull_meV_per_atom": 60, "magnetic_order": "none"}, "notes_on_the_results": {"notes": ["The free electrons' plasma energy is 3.95 eV (3.0 along a, 4.5 along b and 4.2 along c). The plasmon is given for light polarised along b, where the crystal conducts best. That polarisation's ε₁ first rises through zero at 1.08 eV, but with an ε₂ of 20 that is too damped to count as a plasmon. The lowest zero that is sharp, or has little loss, is the plasmon at 11.85 eV.", "Up to 8 eV, the mean ε₂ of the transitions between bands has a local peak of 35 at 2.9 eV. For light polarised along b, the ε₂ of the transitions between bands is already over 1 at 0.3 eV, the lowest energy that is looked at, so no onset is given. A clear window, in which it stays under 1 just above the plasmon, is looked for only where the plasmon lies under 5 eV.", "At 633 nm, depending on the polarisation, it reflects 51% along a, 53% along b and 50% along c, a contrast of 3 points.", "The absorption of a small sphere of it in water has no strong, clear peak between 0.5 and 5 eV, but rises to 53 μm² per μm³ by 5 eV. The sphere's plasmon needs ε₁ near −3.5 and a small ε₂.", "From 0.72 eV to 1.12 eV, ε₁ is negative for one polarisation and positive for another, and that is the widest of several such stretches. But to count as hyperbolic it has to be larger in size than ε₂ in both, and no such range is 0.05 eV wide. Within that stretch it comes nearest at 0.87 eV, where ε is 11 + 19i along a, −14 + 25i along b and −25 + 49i along c.", "The remaining notes are on the crystal's structure and ground state.", "Another structure of this formula, one built by analogy with a form of TiPd₂, in space group Immm, lies 16 meV per atom below the crystal."]}, "run_times": {"this_property": ["r²SCAN single point with independent-particle optics (6 atoms, 672 k-points, 336-point k-mesh for the optics, 109 bands, k·p interpolation between the k-points): 4.3 min on 4 vCPUs (Intel Xeon)."]}}